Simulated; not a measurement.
{"formula": "Rh2PdPt", "space_group": "P4mm", "property": "Bader charges", "method": {"name": "r²SCAN, with Bader's analysis of the density", "program": "our DFT code", "known_error": "In our tests on over 100 crystals, our DFT code's and VASP's mean charges of an element differed by 0.01 e in the median, and by about 0.3 e at most, in perchlorates, where our DFT code's match a calculation with all the electrons."}, "notes": ["Sites are numbered by element in the order of the structure's list, and are given only where an element's atoms differ by 0.05 e or more.", "A Bader charge is not an oxidation state: in a salt it's usually smaller, and in an alloy it also counts how the atoms share the space.", "Our own script averages the atoms' charges, and gives any maximum of the density on a bond between two like atoms of a non-metal or metalloid to those atoms.", "Electrons between the atoms, as in an electride, count as an atom's unless the density has a maximum there.", "The values leave out spin–orbit coupling."], "values": {"mean_charges_e": {"Rh": 0.09, "Pd": 0.01, "Pt": -0.19}, "charges_of_unlike_sites_e": {"Rh1": 0.14, "Rh2": 0.05}, "mean_basin_volumes_Å3": {"Rh": 13.7, "Pd": 14.3, "Pt": 16.0}}, "structure": {"cell": {"a": 2.728, "c": 7.745}, "sites": [["Rh", "1a", 0, 0, 0], ["Rh", "1b", 0.5, 0.5, 0.2314], ["Pd", "1a", 0, 0, 0.484], ["Pt", "1b", 0.5, 0.5, 0.7485]], "relaxed_in": "r²SCAN", "starting_structure": "a calculated one from the Alexandria database"}, "ground_state": {"method": "r²SCAN", "program": "our DFT code", "energy_above_hull_meV_per_atom": 25, "magnetic_order": "none", "kind_of_order_is_decided_in_this_method": false}, "run_times": {"this_property": ["Our DFT code, r²SCAN single point with Bader charges (4 atoms, 3,468 k-points): 28 s on 4 vCPUs (AMD EPYC)."]}}